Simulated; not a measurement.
{"formula": "Sr2CuAs2", "space_group": "C2/m", "property": "optical response and colour of a metal", "method": {"name": "r²SCAN+rVV10", "program": "dft", "known_error": "In our tests on 21 metals, its reflectance near 633 nm missed the measured one by 4 percentage points in the median, but by 19 to 28 in copper, TiN and AuAl₂, and in an earlier test by 38 in VN."}, "notes": ["The spectrum is that of independent particles, without local fields or spin–orbit coupling. The free electrons' damping isn't calculated, but taken as 0.1 eV. The transitions between bands are smeared by 0.1 eV, and their lifetimes, which would smooth peaks and dips, are left out.", "A reflectance is a flat surface's at normal incidence, and the colour is that of its mirror reflection in daylight. They and ε are means over polarisations. The film is free-standing and has that mean ε, and the sunlight is AM1.5G. The sphere is far smaller than the wavelength, and a value for a range is a mean over photon energy.", "r²SCAN+rVV10 puts the filled d bands of Cu too high, so any transitions from them begin too low, in a true metal by some tenths of an eV."], "caution": "Some of these results are doubtful; see the notes after them.", "structure": {"cell": {"a": 11.36, "b": 4.243, "c": 10.892, "beta": 110.12}, "sites": [["Sr", "4i", 0.0869, 0, 0.4065], ["Sr", "4i", 0.3059, 0, 0.856], ["Cu", "4i", 0.423, 0, 0.178], ["As", "4i", 0.046, 0, 0.9091], ["As", "4i", 0.3436, 0, 0.3543]], "relaxed_in": "r²SCAN+rVV10", "starting_structure": "a calculated one from the Alexandria database"}, "values": {"unscreened_plasma_energy_of_free_electrons_eV": null, "polarisation_of_plasmon_and_onset": "none, as they are those of the mean ε", "lowest_plasmon_eV": null, "interband_onset_eV": 0.76, "reflectance_percent": {"450 nm": 41, "550 nm": 41, "633 nm": 41, "650 nm": 41}, "permittivity_at_633_nm": {"ε1": 15, "ε2": 13}, "interband_ε2": {"0.5 eV": 0.27, "0.75 eV": 0.95, "1 eV": 1.9, "1.25 eV": 3.0, "1.5 eV": 4.4, "2 eV": 13, "3 eV": 11, "5 eV": 7.0}, "colour_CIELAB": {"L*": 70, "a*": 0, "b*": 0, "C*": 0}, "sunlight_absorbed_by_an_opaque_piece_percent": 62, "daylight_through_a_10_nm_film_percent": 30, "width_of_hyperbolic_range_eV": 0.0, "absorption_of_a_small_sphere_in_water_um2_per_um3": {"400 to 700 nm": 11, "700 to 1350 nm": 1.6}, "mean_interband_ε2_from_800_to_2500_nm": 2.1}, "ground_state": {"method": "r²SCAN+rVV10", "program": "dft", "energy_above_hull_meV_per_atom": 62, "magnetic_order": "none"}, "notes_on_the_results": {"notes": ["In this method it is a semimetal, whose few free carriers depend on how the Fermi level is smeared. Their plasma energy comes out about 0.5 eV (0.7 along b, 0.4 at 15° from c and 0.3 at 35° from a), which is too rough to count as a value, and the plasmon gets none either.", "Up to 8 eV, the mean ε₂ of the transitions between bands has a local peak of 14 at 2.4 eV. It first reaches 1 at 0.76 eV.", "At 633 nm, by axis, ε is 11 + 7.2i at 46° from a, 13 + 8.8i along b and 22 + 22i at 26° from c. Depending on the polarisation, the reflectance runs from 34 to 51%, a contrast of 17 points.", "The absorption of a small sphere of it in water has no strong, clear peak between 0.5 and 5 eV, but rises to 53 μm² per μm³ by 5 eV. The sphere's plasmon needs ε₁ near −3.5 and a small ε₂.", "From 2.81 eV to 4.41 eV, ε₁ is negative for one polarisation and positive for another, and that is the widest of several such stretches. But to count as hyperbolic it has to be larger in size than ε₂ in both, and no such range is 0.05 eV wide. Within that stretch it comes nearest at 3.12 eV, where ε is −2.9 + 11i at 16° from c and 5.6 + 7.1i at 36° from a.", "The remaining notes are on the crystal's structure and ground state.", "The ground state's bands, in r²SCAN+rVV10, touch or overlap only slightly, and that functional can close a real gap."]}, "run_times": {"this_property": ["r²SCAN+rVV10 single point with independent-particle optics (10 atoms, 240 k-points, 120-point k-mesh for the optics, 158 bands, k·p interpolation between the k-points): 50 s on 16 vCPUs (AMD EPYC)."]}}